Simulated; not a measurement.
{"formula": "Nb2FeCo9", "space_group": "P4/mmm", "property": "electric field gradients and quadrupole couplings", "method": {"name": "r²SCAN", "program": "dft", "known_error": "In our tests on 74 crystals, none a known magnet or with a U, 83 quadrupole couplings lay typically 10% from the measured ones, but small ones can be far off, and in four salts with nearly degenerate d orbitals Fe's Mössbauer splittings were mostly 1.6 to 3 times too large."}, "notes": ["The gradients are for atoms at rest. Vzz is the tensor's principal value of largest size. A coupling is the size of eQVzz/h, for the isotope's tabulated quadrupole moment Q (Stone, IAEA, INDC(NDS)-0833, 2021). A site's number counts its element's sites in the structure's order.", "The gradients are those of the magnetic state, whose order, uneven filling of the orbitals or slight distortion can give a site a gradient or an asymmetry that the structure's symmetry forbids. Where it makes a site's atoms differ, the largest is given. An NQR line leaves out the hyperfine field of that order, which would split it.", "The remaining notes are on the crystal's structure and ground state.", "r²SCAN puts the magnetic metals Cr, Fe and Co too low in energy beside many of their compounds, so one that has been made can seem unstable, most of all where that element is among its competing phases.", "r²SCAN can give a metal moments that are too large, or that the real one lacks, and can choose the wrong order."], "caution": "Some of these results are doubtful; see the notes after them.", "values": {"sites": {"Nb": {"Vzz_1e21_V_per_m2": -0.43, "asymmetry": 0.0, "Vzz_axis": "along c", "isotope": "93Nb", "quadrupole_coupling_size_MHz": 3.33, "highest_NQR_line_MHz": 0.555}, "Fe": {"Vzz_1e21_V_per_m2": -0.03}, "Co1": {"Vzz_1e21_V_per_m2": 3.39, "asymmetry": 0.0, "isotope": "59Co", "quadrupole_coupling_size_MHz": 34.4, "highest_NQR_line_MHz": 7.37}, "Co2": {"Vzz_1e21_V_per_m2": 0.62, "asymmetry": 0.94, "isotope": "59Co", "quadrupole_coupling_size_MHz": 6.34, "highest_NQR_line_MHz": 1.23}, "Co3": {"Vzz_1e21_V_per_m2": -2.88, "asymmetry": 0.0, "isotope": "59Co", "quadrupole_coupling_size_MHz": 29.2, "highest_NQR_line_MHz": 6.27}, "Co4": {"Vzz_1e21_V_per_m2": 1.89, "asymmetry": 0.87, "isotope": "59Co", "quadrupole_coupling_size_MHz": 19.2, "highest_NQR_line_MHz": 3.78}}}, "structure": {"cell": {"a": 3.595, "c": 10.849}, "sites": [["Nb", "2g", 0, 0, 0.3352], ["Fe", "1a", 0, 0, 0], ["Co", "1c", 0.5, 0.5, 0], ["Co", "2e", 0, 0.5, 0.5], ["Co", "2h", 0.5, 0.5, 0.332], ["Co", "4i", 0, 0.5, 0.157]], "relaxed_in": "r²SCAN", "starting_structure": "a calculated one from the Alexandria database"}, "ground_state": {"method": "r²SCAN", "program": "dft", "energy_above_hull_meV_per_atom": 84, "magnetic_order": "ferromagnetic"}, "notes_on_the_results": {"notes": ["By Löwdin's projections, Nb's d orbitals hold 4.48 electrons, and dxy + dx²−y² − (dxz + dyz)/2 − dz² is 0.00, with z along the axis of Vzz. These counts move charge from anions to cations, so they compare only between sites with like neighbours, and to about 0.03 electron. A positive imbalance makes Vzz more positive, but uneven p orbitals, which aren't counted, often outweigh it.", "At Fe, Co1, Co2, Co3 and Co4, a coarser mesh of k-points may change the gradient by up to a quarter, or by 0.04 × 10²¹ V/m² where it is small.", "At Fe the asymmetry comes out as 0.00. Only Vzz is given as a value, and it shows only that the gradient is near zero, since in a metal so small a one may be mostly the k-mesh's noise.", "Where the asymmetry is near 1, Vzz's sign and axis say little."]}, "run_times": {"this_property": ["r²SCAN single point with electric field gradients, 2 runs (12 atoms, spin-polarised): 72 s (588 k-points) and 73 s (1,296 k-points) on 16 vCPUs (Intel Xeon).", "r²SCAN single point (12 atoms, 588 k-points, spin-polarised): 53 s on 16 vCPUs (Intel Xeon).", "Together these used 53 vCPU-minutes."]}}